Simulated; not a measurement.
{"formula": "CuMgP2O7", "space_group": "P2_1/c", "property": "magnetic ground state among collinear orders", "method": {"name": "r²SCAN", "program": "dft", "known_error": "On insulators without a U in our tests, it told rightly whether a magnet has a net moment or is an antiferromagnet in 124 of 135, missed measured ordered moments by 0.4 μB on average, and gave an order to 9 of 22 that really have none. Its competing phases and elements may have used any of our builds. Put on one zero, their energies agreed within 0.13 meV per atom in nine of ten, but about one magnetic run in fifty ended in another state."}, "notes": ["The moments are spins alone, and a site's is that within a sphere whose radius is about 0.4 of its atom's shortest bond.", "A label such as O1 counts that element's sites, in the structure's order."], "caution": "Some of these results are doubtful; see the notes after them.", "values": {"magnetic_order": "antiferromagnetic", "kind_of_order_is_decided_in_this_method": true, "net_moment_μB_per_formula_unit": 0.0, "site_moments_μB": {"Cu": [0.72, -0.72], "O1": [0.06, -0.06], "O3": [0.04, -0.04], "O5": [0.04, -0.04], "O6": [0.03, -0.03]}, "list_of_orders": [{"order": "spins opposed in none of the Cu–Cu pairs at 3.99 Å, all at 4.93 Å and none at 4.97 Å", "energy_meV_per_magnetic_atom": -5.7}, {"order": "spins opposed in all of the Cu–Cu pairs at 3.99 Å, none at 4.93 Å and none at 4.97 Å", "energy_meV_per_magnetic_atom": -5.6}, {"order": "the ground state's order (spins opposed in all of the Cu–Cu pairs at 3.99 Å, all at 4.93 Å and all at 4.97 Å)", "energy_meV_per_magnetic_atom": -5.6}, {"order": "spins opposed in none of the Cu–Cu pairs at 3.99 Å, none at 4.93 Å and all at 4.97 Å", "energy_meV_per_magnetic_atom": -5.4}, {"order": "parallel spins", "energy_meV_per_magnetic_atom": 0}]}, "structure": {"cell": {"a": 6.887, "b": 8.222, "c": 9.046, "beta": 112.4}, "sites": [["Cu", "4e", 0.2152, 0.0583, 0.342], ["Mg", "4e", 0.2632, 0.0684, 0.8913], ["P", "4e", 0.0445, 0.7246, 0.9731], ["P", "4e", 0.4469, 0.7297, 0.2621], ["O", "4e", -0.0027, 0.5885, 0.8483], ["O", "4e", 0.0758, 0.6123, 0.4105], ["O", "4e", 0.1211, 0.2337, 0.4519], ["O", "4e", 0.2552, 0.6626, 0.1096], ["O", "4e", 0.3721, 0.2404, 0.2974], ["O", "4e", 0.3949, 0.6079, 0.8131], ["O", "4e", 0.4849, 0.5969, 0.3859]], "relaxed_in": "r²SCAN", "starting_structure": "a calculated one from the Alexandria database"}, "ground_state": {"method": "r²SCAN", "program": "dft", "energy_above_hull_meV_per_atom": 0}, "notes_on_the_results": {"notes": ["By their coarse meshes of k-points, the list's energies can be several meV off.", "Spins are opposed in all of the Cu–Cu pairs at 3.99 Å and in all at 4.93 Å. The spins form alternating (100) layers, 2.7 to 3.6 Å apart.", "This is the lowest state found from 14 collinear starts. The list's distances and energies, per Cu, are from rougher runs with fewer k-points, on the structure relaxed from parallel spins. With the full k-points, and relaxed only where that promised a gain, this state lies 5.6 meV per Cu below parallel spins. Relaxing this order promised next to no gain, so its structure is the one to which the parallel start relaxed. The order that is lowest in the list has no final run to set against this one, so the pattern of the opposed spins is in doubt. The list leaves out further states, from −2.9 up.", "Without a U, the gap in r²SCAN of a compound with moments on an open d shell can be several times too narrow."]}}